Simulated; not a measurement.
{"formula": "C4H12BKO12Sr", "space_group": "P1", "property": "spontaneous polarisation and its reversal", "method": {"name": "r²SCAN+rVV10, with a search for a non-polar structure from which the Berry phase could be followed, at 0 K", "program": "The DFT code, with our own scripts for that search", "known_error": "The search can miss a real ferroelectric, as in our tests it did NaNO₂, which reverses by turning its groups."}, "notes": ["The remaining notes are on the crystal's structure and ground state.", "The gap in r²SCAN+rVV10 is typically 20 to 30% too narrow, by our tests."], "values": {"spontaneous_polarisation_μC_per_cm2": null, "switching_barrier_upper_bound_meV_per_atom": null, "polar_well_depth_upper_bound_meV_per_atom": null, "ideal_switching_field_upper_bound_MV_per_cm": null}, "structure": {"cell": {"a": 6.381, "b": 6.748, "c": 7.044, "alpha": 83.58, "beta": 73.29, "gamma": 75.94}, "sites": [["K", "1a", -0.0043, 0.0019, -0.0025], ["Sr", "1a", 0.3028, 0.4438, 0.1847], ["H", "1a", 0.0132, 0.7061, 0.723], ["H", "1a", 0.1225, 0.8542, 0.4184], ["H", "1a", 0.2246, 0.1017, 0.549], ["H", "1a", 0.3685, 0.89, 0.5892], ["H", "1a", 0.4797, 0.0238, 0.0085], ["H", "1a", 0.5181, 0.8896, 0.1905], ["H", "1a", 0.5756, 0.2024, 0.6861], ["H", "1a", 0.6183, 0.6329, 0.3975], ["H", "1a", 0.7045, 0.0041, 0.5832], ["H", "1a", 0.8285, 0.3869, 0.6942], ["H", "1a", 0.8387, 0.2712, 0.38], ["H", "1a", 0.9215, 0.7571, 0.4285], ["B", "1a", 0.8024, 0.483, 0.1463], ["C", "1a", 0.2039, 0.4005, 0.7325], ["C", "1a", 0.6, 0.6684, 0.7767], ["C", "1a", 0.7867, 0.4923, 0.8132], ["C", "1a", 0.9961, 0.5669, 0.8162], ["O", "1a", 0.0595, 0.7856, 0.3379], ["O", "1a", 0.2167, 0.9588, 0.5815], ["O", "1a", 0.2436, 0.3643, 0.5529], ["O", "1a", 0.3172, 0.3051, 0.848], ["O", "1a", 0.4233, 0.7201, 0.9099], ["O", "1a", 0.5025, 0.0314, 0.1371], ["O", "1a", 0.6008, 0.6102, 0.2695], ["O", "1a", 0.6402, 0.7533, 0.602], ["O", "1a", 0.7252, 0.1364, 0.6064], ["O", "1a", 0.7283, 0.3906, 0.9996], ["O", "1a", 0.9269, 0.3315, 0.2596], ["O", "1a", 0.9632, 0.6026, 0.0165]], "relaxed_in": "r²SCAN+rVV10", "starting_structure": "a measured one from the Crystallography Open Database"}, "ground_state": {"method": "r²SCAN+rVV10", "program": "dft", "energy_above_hull_meV_per_atom": 69, "magnetic_order": "none"}, "notes_on_the_results": {"notes": ["No polarisation is given. It would be the change from a non-polar structure that lies halfway between the crystal and a copy with its whole polarisation reversed. No such structure was found in the crystal's own cell that the atoms could reach by moving directly, without colliding. A non-polar structure that leads to no such copy may still lie nearby. Each atom is taken straight to a nearby place of its kind in the reversed copy, so routes on which a group turns far, and most on which layers slide, aren't tried."]}}